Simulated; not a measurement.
{"formula": "CaPd3Al5", "space_group": "Cmcm", "property": "Bader charges", "method": {"name": "r²SCAN, with Bader's analysis of the density", "program": "our DFT code", "known_error": "In our tests on over 100 crystals, our DFT code's and VASP's mean charges of an element differed by 0.01 e in the median, and by about 0.3 e at most, in perchlorates, where our DFT code's match a calculation with all the electrons."}, "notes": ["Sites are numbered by element in the order of the structure's list, and are given only where an element's atoms differ by 0.05 e or more.", "A Bader charge is not an oxidation state: in a salt it's usually smaller, and in an alloy it also counts how the atoms share the space.", "Our own script averages the atoms' charges, and gives any maximum of the density on a bond between two like atoms of a non-metal or metalloid to those atoms.", "Electrons between the atoms, as in an electride, count as an atom's unless the density has a maximum there."], "values": {"mean_charges_e": {"Ca": 1.48, "Pd": -2.97, "Al": 1.49}, "charges_of_unlike_sites_e": {"Pd1": -2.75, "Pd2": -3.09, "Al1": 1.6, "Al2": 1.49, "Al3": 1.43}, "mean_basin_volumes_Å3": {"Ca": 15.6, "Pd": 33.5, "Al": 9.8}}, "structure": {"cell": {"a": 4.071, "b": 12.836, "c": 12.62}, "sites": [["Ca", "4c", 0, 0.154, 0.25], ["Pd", "4c", 0, 0.8645, 0.25], ["Pd", "8f", 0, 0.3932, 0.5455], ["Al", "4a", 0, 0, 0], ["Al", "8f", 0, 0.2021, 0.5587], ["Al", "8f", 0, 0.4333, 0.148]], "relaxed_in": "r²SCAN", "starting_structure": "a calculated one from the Alexandria database"}, "ground_state": {"method": "r²SCAN", "program": "our DFT code", "energy_above_hull_meV_per_atom": 95, "magnetic_order": "none"}, "run_times": {"this_property": ["Our DFT code, r²SCAN single point with Bader charges (18 atoms, 288 k-points): 17 s on 16 vCPUs (AMD EPYC)."]}}